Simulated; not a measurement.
{"subject": "Diffusion of F as an interstitial along the Σ5 (210)[001] symmetric tilt boundary of RuAl (CsCl type)", "series": ["Interstitials diffusing along the Σ5 (210)[001] symmetric tilt boundary of RuAl (CsCl type), in which the moving element changes", "Diffusion of F as an interstitial along grain boundaries of RuAl (CsCl type), in which the boundary changes"], "method": "Plane-wave PAW r²SCAN, at a cutoff of 570 eV, with no spin–orbit coupling, zero-point energy, tunnelling or entropy. The periodic cell has 204 sites and one defect, 8.9 Å from its images. Its size is fixed, as are the atoms at its second boundary, 11.6 Å away. The perfect crystal's cell has 128 sites, and meshes that are about as dense. A learned potential proposed the defect's forms and the hops between them, some of several atoms at once, within about 4.5 Å of the boundary. An optimiser of ours then relaxed on r²SCAN's forces the forms that might be lowest, and the forms and saddles of the lowest routes, aiming at 0.03 eV/Å, on 3 k-points and with a Gaussian smearing of 0.25 eV. Those runs had no spin. Hops in which atoms pass from site to site in a ring round the cell, or that take an antisite about half its width from the rest of the defect, were left out. Each relaxed hop was traced from end to end, in steps that move no atom by more than about 1 Å, so a short one may have no points but its ends and its top. No frequencies were calculated. Each energy is a single point on 20 k-points, with a search for lower electronic states, extrapolated from a smearing of 0.15 eV. There the program solves a few k-points and interpolates to the rest, and the search's trials take a coarser mesh. The other methods are such single points on r²SCAN's deciding structures, on 20 k-points, scaled to their own volume of RuAl: PBEsol (510 eV, lengths × 0.9975) and RPBE (510 eV, lengths × 1.0131). Lengths, charges and moments are r²SCAN's. A route is a chain of hops that carries F on without end, at least partly along the named direction, and its migration barrier is its highest point over that defect's lowest form. Each migration barrier counts from the lowest state in its own cell, so where the boundary binds the mover it can have a higher one than the crystal and still carry more.", "known_errors": "In random cases without a gap, a second search, twice as hard and on another potential, changed the easiest direction's value by 0.03 eV on average (2% of the mean value), and by over 0.1 eV in 4 of 32, and the other direction's by 0.02 eV on average (1% of the mean value), and by over 0.1 eV in 3 of 32. In tests, mostly of metals' grain boundaries, a new search in a cell of about twice the area changed the easiest direction's value by 0.15 eV on average (8% of the mean value), and by over 0.1 eV in 7 of 12, and the other direction's by 0.13 eV on average (6% of the mean value), and by over 0.1 eV in 3 of 11. One ordered boundary or interface at 0 K isn't a real one, which is more disordered and has many routes.", "lab_check": "Too few measurements could be compared to pass or fail our migration barriers in conducting compounds. The mean error of r²SCAN was 1.56 eV for 3 loosely measured activation energies of guests in films of TiN (205% of their size, with all of ours too high). Such measurements disagree widely, and a film may have open gaps between its grains.", "clean_boundary": {"method": "r²SCAN", "crystal": "CsCl type", "sigma": 5, "disorientation_deg": 36.87, "energy_J_m2": 1.198, "excess_volume_A": 0.22, "work_of_separation_J_m2": 3.83, "roomiest_hole_radius_A": 2.08, "roomiest_hole_radius_in_the_bulk_A": 1.67, "repeat_in_coincidence_cells": 2, "found_by": "A search of 1,671 trials on interatomic potentials, ranked by the learned PET-MAD, varied the grains' slide, the boundary's number of atoms and its repeat, at the crystal's composition. r²SCAN relaxed the lowest candidates, and this is the lowest of those that ended soundly, or the simplest that ties with it."}, "in_the_perfect_crystal": [{"defect": "F as an interstitial", "searched": {"PET-MAD": {"starts": 23, "forms": 2, "paths": 60}, "r²SCAN": {"forms": 2, "paths": 11, "further_tops_looked_at": 5}}, "forms": [{"form": "A", "F": {"neighbours_A": {"Al": [1.89, 1.89], "Ru": [2.11, 2.11]}, "next_atom_beyond_those_A": 2.74, "Voronoi_volume_A3": 10.1, "Bader_charge_e": -0.96, "moment_muB": 0.0}, "over_the_lowest_form_eV": {"r²SCAN": 0.0}}, {"form": "B", "F": {"neighbours_A": {"Al": [1.85, 1.85], "Ru": [2.24, 2.26, 2.27, 2.29]}, "next_atom_beyond_those_A": 3.35, "Voronoi_volume_A3": 9.4, "Bader_charge_e": -0.96, "moment_muB": 0.0}, "over_the_lowest_form_eV": {"r²SCAN": 0.17}}], "main_hops": [{"hop": 1, "between_forms": ["A", "A"], "atoms_that_move_A": [["F", 2.98], ["Ru", 0.9]], "F_at_the_top": {"neighbours_A": {"Al": [1.87, 2.25, 2.28], "Ru": [2.09, 2.09]}, "next_atom_beyond_those_A": 2.63, "Voronoi_volume_A3": 10.2, "Bader_charge_e": -0.96, "moment_muB": 0.0}, "top_over_its_two_ends_eV": {"r²SCAN": [0.12, 0.12]}, "top_over_the_lowest_form_eV": {"r²SCAN": 0.12}}], "lowest_route_in_any_direction": {"hops_in_a_repeat": 2, "repeat_A": 2.98, "highest_hop": 1, "migration_barrier_eV": {"r²SCAN": 0.12, "PBEsol": 0.12, "RPBE": 0.1}}}], "at_the_boundary": [{"defect": "F as an interstitial", "searched": {"PET-MAD": {"starts": 224, "forms": 52, "paths": 434}, "r²SCAN": {"forms": 12, "paths": 5, "further_tops_looked_at": 21}}, "forms": [{"form": "A", "F": {"height_A": 0.35, "neighbours_A": {"Al": [1.83, 1.89]}, "next_atom_beyond_those_A": 2.26, "Voronoi_volume_A3": 10.3}, "over_the_lowest_form_eV": {"r²SCAN": 0.0}}, {"form": "B", "F": {"height_A": 0.11, "neighbours_A": {"Al": [1.99, 2.01]}, "next_atom_beyond_those_A": 2.34, "Voronoi_volume_A3": 10.3}, "over_the_lowest_form_eV": {"r²SCAN": 0.05}}, {"form": "C", "F": {"height_A": 0.1, "neighbours_A": {"Al": [1.96, 1.97]}, "next_atom_beyond_those_A": 2.31, "Voronoi_volume_A3": 10.5}, "over_the_lowest_form_eV": {"r²SCAN": 0.05}}, {"form": "D", "F": {"height_A": 1.9, "neighbours_A": {"Al": [1.96, 1.96], "Ru": [2.19, 2.3]}, "next_atom_beyond_those_A": 2.58, "Voronoi_volume_A3": 10.4}, "over_the_lowest_form_eV": {"r²SCAN": 0.09}}, {"form": "E", "F": {"height_A": 1.96, "neighbours_A": {"Al": [1.94, 1.94]}, "next_atom_beyond_those_A": 2.23, "Voronoi_volume_A3": 10.4}, "atoms_between_sites": ["F", "Ru"], "over_the_lowest_form_eV": {"r²SCAN": 0.33}}, {"form": "F", "F": {"height_A": 0.63, "neighbours_A": {"Al": [1.99, 2.0], "Ru": [2.17, 2.34, 2.34]}, "next_atom_beyond_those_A": 2.66, "Voronoi_volume_A3": 10.4}, "over_the_lowest_form_eV": {"r²SCAN": 0.77}}], "main_hops": [{"hop": 1, "between_forms": ["B", "B"], "atoms_that_move_A": [["F", 2.98]], "F_at_the_top": {"height_A": 0.57, "neighbours_A": {"Al": [1.79, 1.85, 1.96]}, "next_atom_beyond_those_A": 2.43, "Voronoi_volume_A3": 11.0}, "top_over_its_two_ends_eV": {"r²SCAN": [0.03, 0.03]}, "top_over_the_lowest_form_eV": {"r²SCAN": 0.08}}, {"hop": 2, "between_forms": ["B", "D"], "atoms_that_move_A": [["F", 3.38]], "F_at_the_top": {"height_A": 1.11, "neighbours_A": {"Al": [1.82, 1.83], "Ru": [2.14]}, "next_atom_beyond_those_A": 2.54, "Voronoi_volume_A3": 11.2}, "top_over_its_two_ends_eV": {"r²SCAN": [0.53, 0.49]}, "top_over_the_lowest_form_eV": {"r²SCAN": 0.58}}, {"hop": 3, "between_forms": ["F", "E"], "atoms_that_move_A": [["F", 3.23]], "F_at_the_top": {"height_A": 1.15, "neighbours_A": {"Al": [1.82, 1.82]}, "next_atom_beyond_those_A": 2.17, "Voronoi_volume_A3": 10.8}, "top_over_its_two_ends_eV": {"r²SCAN": [0.37, 0.8]}, "top_over_the_lowest_form_eV": {"r²SCAN": 1.14}}, {"hop": 4, "between_forms": ["F", "D"], "atoms_that_move_A": [["F", 3.97]], "F_at_the_top": {"height_A": 0.43, "neighbours_A": {"Al": [1.78, 1.78], "Ru": [2.09, 2.24]}, "next_atom_beyond_those_A": 2.65, "Voronoi_volume_A3": 10.8}, "top_over_its_two_ends_eV": {"r²SCAN": [0.97, 1.66]}, "top_over_the_lowest_form_eV": {"r²SCAN": 1.75}}, {"hop": 5, "between_forms": ["B", "E"], "atoms_that_move_A": [["F", 4.18]], "F_at_the_top": {"height_A": 0.6, "neighbours_A": {"Al": [1.77, 1.77]}, "next_atom_beyond_those_A": 2.1, "Voronoi_volume_A3": 10.8, "moment_muB": -0.01}, "top_over_its_two_ends_eV": {"r²SCAN": [1.88, 1.59]}, "top_over_the_lowest_form_eV": {"r²SCAN": 1.93}}], "lowest_route_along_[001]": {"hops_in_a_repeat": 1, "repeat_A": {"[001]": 2.98, "[1-20]": 0.0}, "highest_hop": 1, "migration_barrier_eV": {"r²SCAN": 0.08, "PBEsol": 0.21, "RPBE": 0.14}}, "lowest_route_along_[1-20]": {"hops_in_a_repeat": 4, "repeat_A": {"[001]": 0.0, "[1-20]": 13.34}, "highest_hop": 5, "migration_barrier_eV": {"r²SCAN": 1.93, "PBEsol": 2.05, "RPBE": 1.86}}}], "result": {"in the perfect crystal": {"migration_barrier_eV": {"r²SCAN": 0.12, "PBEsol": 0.12, "RPBE": 0.1}}, "along [001]": {"migration_barrier_eV": {"r²SCAN": 0.08, "PBEsol": 0.21, "RPBE": 0.14}}, "along [1-20]": {"migration_barrier_eV": {"r²SCAN": 1.93, "PBEsol": 2.05, "RPBE": 1.86}}, "segregation_energy_eV_negative_if_bound": {"r²SCAN": -1.77, "PBEsol": -2.0, "RPBE": -1.82}, "easiest_top_over_the_lowest_state_in_the_perfect_crystal_eV": {"r²SCAN": -1.69, "PBEsol": -1.79, "RPBE": -1.68}, "easiest_direction_less_the_perfect_crystal_eV": {"r²SCAN": -0.04, "PBEsol": 0.09, "RPBE": 0.04}, "agreement": "In PBEsol the migration barrier is higher along the boundary. In r²SCAN and RPBE the difference is within 0.05 eV of zero. They span 0.13 eV, or 144% of the largest.", "with_the_segregation_energy_counted": {"about": "That difference plus the segregation energy is the change in the activation energy of the flux that this defect carries, while it's dilute and in equilibrium with the perfect crystal. A strongly bound one soon fills its sites, and then gains less. Another defect may carry more.", "easiest_direction_less_the_perfect_crystal_eV": {"r²SCAN": -1.81, "PBEsol": -1.91, "RPBE": -1.78}, "agreement": "The methods agree on the sign. In r²SCAN, PBEsol and RPBE that flux has a lower activation energy along the boundary. They span 0.13 eV, or 7% of the largest."}, "log10_rates": {"about": "The common logarithm of (kT/h) exp(−E/kT), per second, with that migration barrier as E. The prefactor is assumed, and entropies and correlation are left out, so it may be off by a few powers of ten. It's for a defect that is already there.", "at_100_C": {"easiest direction": {"r²SCAN": 11.8, "PBEsol": 10.1, "RPBE": 11.0, "spread": 1.7}, "perfect crystal": {"r²SCAN": 11.3, "PBEsol": 11.3, "RPBE": 11.5, "spread": 0.2}}, "at_400_C": {"easiest direction": {"r²SCAN": 12.5, "PBEsol": 11.6, "RPBE": 12.1, "spread": 0.9}, "perfect crystal": {"r²SCAN": 12.2, "PBEsol": 12.2, "RPBE": 12.4, "spread": 0.2}}}}, "structures": {"of": "F as an interstitial, at the boundary, relaxed in r²SCAN", "cell_A": [[8.9491, 0.0, 0.0], [0.0, 13.3405, 0.0], [0.0, 0.0, 23.1187]], "boundary_at_z_A": 11.56, "symbols": "Ru Al Al Ru Al Al Ru Al Ru Ru Al Ru Ru Al Al Ru Al Al Ru Al Ru Ru Al Ru Ru Al Al Ru Al Al Ru Al Ru Ru Al Ru Ru Al Al Ru Ru Al Al Ru Ru Al Al Ru Ru Al Al Ru Ru Al Al Ru Ru Al Al Ru Ru Al Ru Ru Al Al Ru Al Al Ru Ru Al Al Ru Ru Al Al Ru Ru Al Al Ru Ru Al Al Ru Ru Al Al Ru Ru Al Ru Al Al Ru Ru Al Al Ru Ru Al Al Ru Ru Al Al Ru Ru Al Al Ru Ru Al Al Ru Ru Al Ru Ru Al Al Ru Al Al Ru Ru Al Al Ru Ru Al Al Ru Ru Al Al Ru Ru Al Al Ru Ru Al Al Ru Ru Al Ru Al Al Ru Ru Al Al Ru Ru Al Al Ru Ru Al Al Ru Ru Al Al Ru Ru Al Al Ru Ru Al Ru Ru Al Al Ru Al Al Ru Ru Al Al Ru Ru Al Al Ru Ru Al Al Ru Ru Al Al Ru Ru Al Al Ru Ru Al F", "lowest_form_A": [[0.0, 10.87, 0.19], [1.49, 8.79, 0.24], [1.49, 2.02, 0.32], [0.0, 4.01, 0.53], [1.49, 5.8, 1.63], [1.49, 12.46, 1.63], [0.0, 7.88, 1.98], [1.49, 3.63, 21.25], [0.0, 8.16, 21.51], [0.0, 1.5, 21.61], [1.49, 12.79, 22.15], [1.49, 6.19, 22.34], [2.98, 10.87, 0.19], [4.47, 8.79, 0.24], [4.47, 2.02, 0.32], [2.98, 4.01, 0.53], [4.47, 5.8, 1.63], [4.47, 12.46, 1.63], [2.98, 7.88, 1.98], [4.47, 3.63, 21.25], [2.98, 8.16, 21.51], [2.98, 1.5, 21.61], [4.47, 12.79, 22.15], [4.47, 6.19, 22.34], [5.97, 10.87, 0.19], [7.46, 8.79, 0.24], [7.46, 2.02, 0.32], [5.97, 4.01, 0.53], [7.46, 5.8, 1.63], [7.46, 12.46, 1.63], [5.97, 7.88, 1.98], [7.46, 3.63, 21.25], [5.97, 8.16, 21.51], [5.97, 1.5, 21.61], [7.46, 12.79, 22.15], [7.46, 6.19, 22.34], [0.0, 1.17, 2.05], [1.49, 3.22, 2.71], [1.49, 9.86, 2.73], [0.0, 11.8, 3.46], [0.0, 5.17, 3.46], [1.49, 7.21, 4.05], [1.49, 0.5, 4.09], [0.0, 2.5, 4.7], [0.0, 9.18, 4.72], [1.49, 4.46, 5.45], [1.49, 11.12, 5.51], [0.0, 6.51, 6.04], [-0.0, 13.14, 6.07], [1.49, 1.83, 6.68], [1.49, 8.5, 6.69], [0.0, 3.8, 7.44], [-0.01, 10.4, 7.55], [1.49, 5.83, 7.96], [1.52, 12.51, 8.0], [-0.0, 1.16, 8.73], [-0.0, 7.8, 8.79], [1.47, 3.11, 9.48], [1.51, 9.69, 9.65], [-0.0, 5.22, 9.94], [0.01, 11.79, 9.93], [1.62, 0.62, 10.5], [1.49, 7.18, 10.78], [-0.05, 2.68, 11.88], [1.5, 4.63, 11.8], [1.51, 11.23, 11.89], [0.0, 9.31, 12.09], [1.49, 7.52, 13.2], [1.56, 0.95, 13.23], [-0.01, 5.47, 13.56], [0.02, 12.09, 13.76], [1.51, 10.07, 14.3], [1.47, 3.48, 14.27], [0.0, 1.52, 15.02], [-0.0, 8.16, 15.04], [1.49, 6.13, 15.63], [1.51, 12.86, 15.7], [0.0, 10.84, 16.28], [-0.0, 4.15, 16.28], [1.49, 8.87, 17.02], [1.49, 2.22, 17.09], [0.0, 6.82, 17.62], [-0.0, 0.2, 17.65], [1.49, 11.51, 18.27], [1.49, 4.83, 18.26], [-0.0, 9.54, 19.01], [0.0, 2.94, 19.12], [1.49, 7.51, 19.53], [1.49, 0.86, 19.6], [0.0, 12.17, 20.29], [0.0, 5.55, 20.36], [1.49, 10.26, 21.03], [2.98, 1.17, 2.05], [4.47, 3.22, 2.71], [4.48, 9.86, 2.73], [2.98, 11.8, 3.46], [2.98, 5.17, 3.46], [4.47, 7.21, 4.05], [4.48, 0.5, 4.08], [2.98, 2.5, 4.7], [2.98, 9.18, 4.71], [4.47, 4.46, 5.45], [4.48, 11.12, 5.51], [2.98, 6.51, 6.04], [2.99, 13.14, 6.06], [4.48, 1.84, 6.66], [4.47, 8.5, 6.69], [2.98, 3.8, 7.44], [2.99, 10.41, 7.53], [4.47, 5.82, 7.95], [4.49, 12.48, 8.04], [3.01, 1.2, 8.68], [2.99, 7.79, 8.78], [4.47, 3.12, 9.46], [4.49, 9.73, 9.67], [2.99, 5.2, 9.94], [2.98, 11.83, 10.03], [4.47, 0.57, 10.58], [4.48, 7.18, 10.77], [2.97, 2.53, 11.76], [4.48, 4.6, 11.8], [4.45, 11.33, 11.89], [3.0, 9.3, 12.11], [4.49, 7.53, 13.19], [4.46, 0.87, 13.19], [2.99, 5.46, 13.56], [2.98, 12.13, 13.66], [4.49, 10.11, 14.29], [4.47, 3.48, 14.28], [3.0, 1.55, 15.06], [2.99, 8.16, 15.04], [4.47, 6.13, 15.64], [4.49, 12.84, 15.67], [2.98, 10.84, 16.29], [2.98, 4.16, 16.28], [4.47, 8.87, 17.02], [4.48, 2.23, 17.1], [2.98, 6.82, 17.62], [2.99, 0.2, 17.66], [4.47, 11.51, 18.27], [4.48, 4.84, 18.26], [2.98, 9.54, 19.01], [2.98, 2.94, 19.12], [4.48, 7.51, 19.53], [4.48, 0.86, 19.61], [2.98, 12.17, 20.29], [2.98, 5.55, 20.36], [4.48, 10.26, 21.02], [5.97, 1.17, 2.05], [7.46, 3.22, 2.71], [7.46, 9.86, 2.73], [5.97, 11.8, 3.46], [5.97, 5.17, 3.46], [7.46, 7.21, 4.05], [7.46, 0.5, 4.09], [5.97, 2.5, 4.69], [5.97, 9.18, 4.71], [7.46, 4.46, 5.45], [7.46, 11.12, 5.51], [5.97, 6.51, 6.04], [5.96, 13.14, 6.06], [7.46, 1.83, 6.69], [7.46, 8.5, 6.69], [5.97, 3.8, 7.43], [5.96, 10.41, 7.54], [7.46, 5.83, 7.95], [7.42, 12.5, 8.02], [5.95, 1.2, 8.7], [5.96, 7.79, 8.78], [7.47, 3.11, 9.48], [7.43, 9.72, 9.67], [5.96, 5.2, 9.93], [5.97, 11.86, 10.08], [7.38, 0.59, 10.56], [7.45, 7.19, 10.78], [5.94, 2.5, 11.76], [7.43, 4.63, 11.8], [7.5, 11.31, 11.89], [5.97, 9.35, 12.1], [7.45, 7.53, 13.2], [7.41, 0.9, 13.22], [5.96, 5.46, 13.58], [5.97, 12.17, 13.6], [7.44, 10.11, 14.29], [7.47, 3.47, 14.26], [5.95, 1.55, 15.04], [5.97, 8.16, 15.04], [7.46, 6.13, 15.63], [7.43, 12.84, 15.68], [5.96, 10.84, 16.28], [5.97, 4.16, 16.28], [7.46, 8.87, 17.02], [7.46, 2.22, 17.09], [5.97, 6.82, 17.62], [5.96, 0.2, 17.65], [7.46, 11.51, 18.27], [7.46, 4.84, 18.26], [5.97, 9.54, 19.0], [5.97, 2.94, 19.12], [7.46, 7.51, 19.53], [7.46, 0.86, 19.6], [5.97, 12.17, 20.29], [5.97, 5.55, 20.36], [7.46, 10.26, 21.03], [0.63, 13.32, 11.91]], "top_of_the_easiest_route_A": [[0.0, 10.87, 0.19], [1.49, 8.79, 0.24], [1.49, 2.02, 0.32], [0.0, 4.01, 0.53], [1.49, 5.8, 1.63], [1.49, 12.46, 1.63], [0.0, 7.88, 1.98], [1.49, 3.63, 21.25], [0.0, 8.16, 21.51], [0.0, 1.5, 21.61], [1.49, 12.79, 22.15], [1.49, 6.19, 22.34], [2.98, 10.87, 0.19], [4.47, 8.79, 0.24], [4.47, 2.02, 0.32], [2.98, 4.01, 0.53], [4.47, 5.8, 1.63], [4.47, 12.46, 1.63], [2.98, 7.88, 1.98], [4.47, 3.63, 21.25], [2.98, 8.16, 21.51], [2.98, 1.5, 21.61], [4.47, 12.79, 22.15], [4.47, 6.19, 22.34], [5.97, 10.87, 0.19], [7.46, 8.79, 0.24], [7.46, 2.02, 0.32], [5.97, 4.01, 0.53], [7.46, 5.8, 1.63], [7.46, 12.46, 1.63], [5.97, 7.88, 1.98], [7.46, 3.63, 21.25], [5.97, 8.16, 21.51], [5.97, 1.5, 21.61], [7.46, 12.79, 22.15], [7.46, 6.19, 22.34], [0.0, 1.17, 2.05], [1.49, 3.22, 2.71], [1.49, 9.86, 2.73], [0.0, 11.8, 3.46], [0.0, 5.17, 3.46], [1.49, 7.2, 4.05], [1.49, 0.5, 4.09], [0.0, 2.49, 4.7], [0.0, 9.17, 4.71], [1.49, 4.46, 5.44], [1.49, 11.11, 5.51], [0.0, 6.51, 6.04], [-0.01, 13.14, 6.06], [1.49, 1.82, 6.68], [1.49, 8.49, 6.69], [0.0, 3.8, 7.43], [-0.01, 10.39, 7.52], [1.49, 5.83, 7.96], [1.49, 12.5, 7.98], [-0.01, 1.17, 8.7], [-0.01, 7.79, 8.79], [1.49, 3.11, 9.45], [1.49, 9.67, 9.63], [-0.0, 5.2, 9.94], [0.01, 11.79, 9.94], [1.5, 0.63, 10.49], [1.49, 7.16, 10.78], [-0.04, 2.56, 11.72], [1.49, 4.58, 11.8], [1.49, 11.19, 11.84], [-0.01, 9.3, 12.09], [1.49, 7.52, 13.19], [1.49, 1.22, 13.21], [-0.01, 5.46, 13.55], [0.01, 12.09, 13.78], [1.49, 10.05, 14.3], [1.49, 3.57, 14.38], [-0.01, 1.54, 15.04], [-0.01, 8.16, 15.03], [1.49, 6.14, 15.63], [1.49, 12.88, 15.72], [-0.0, 10.84, 16.28], [-0.01, 4.17, 16.3], [1.49, 8.87, 17.02], [1.49, 2.23, 17.1], [0.0, 6.83, 17.62], [-0.01, 0.21, 17.66], [1.49, 11.52, 18.27], [1.49, 4.84, 18.27], [0.0, 9.54, 19.01], [-0.0, 2.94, 19.12], [1.49, 7.52, 19.53], [1.49, 0.86, 19.6], [0.0, 12.17, 20.29], [0.0, 5.55, 20.37], [1.49, 10.26, 21.02], [2.98, 1.17, 2.05], [4.47, 3.22, 2.71], [4.47, 9.86, 2.73], [2.98, 11.8, 3.46], [2.98, 5.17, 3.46], [4.47, 7.2, 4.05], [4.47, 0.5, 4.08], [2.98, 2.49, 4.7], [2.98, 9.17, 4.71], [4.47, 4.46, 5.44], [4.48, 11.11, 5.5], [2.98, 6.51, 6.04], [2.99, 13.14, 6.06], [4.48, 1.83, 6.68], [4.48, 8.49, 6.68], [2.98, 3.8, 7.43], [2.99, 10.39, 7.52], [4.47, 5.82, 7.95], [4.51, 12.49, 8.02], [3.0, 1.17, 8.69], [3.0, 7.79, 8.79], [4.48, 3.1, 9.45], [4.51, 9.71, 9.69], [2.99, 5.2, 9.94], [2.97, 11.79, 9.94], [4.47, 0.55, 10.58], [4.48, 7.17, 10.78], [3.02, 2.56, 11.71], [4.5, 4.59, 11.79], [4.39, 11.37, 11.89], [3.0, 9.3, 12.1], [4.5, 7.54, 13.19], [4.45, 0.86, 13.18], [2.99, 5.46, 13.55], [2.98, 12.09, 13.77], [4.5, 10.11, 14.28], [4.47, 3.48, 14.28], [2.99, 1.54, 15.04], [2.99, 8.16, 15.03], [4.48, 6.13, 15.63], [4.51, 12.84, 15.68], [2.99, 10.84, 16.29], [3.0, 4.17, 16.3], [4.47, 8.87, 17.02], [4.49, 2.22, 17.09], [2.98, 6.83, 17.62], [2.99, 0.21, 17.66], [4.47, 11.52, 18.27], [4.48, 4.84, 18.27], [2.98, 9.54, 19.01], [2.99, 2.94, 19.12], [4.47, 7.51, 19.53], [4.47, 0.86, 19.61], [2.98, 12.17, 20.29], [2.98, 5.55, 20.37], [4.48, 10.26, 21.03], [5.97, 1.17, 2.04], [7.46, 3.22, 2.71], [7.46, 9.86, 2.73], [5.97, 11.8, 3.45], [5.97, 5.17, 3.46], [7.46, 7.2, 4.05], [7.46, 0.5, 4.08], [5.97, 2.49, 4.69], [5.97, 9.17, 4.71], [7.46, 4.46, 5.44], [7.46, 11.11, 5.5], [5.97, 6.5, 6.04], [5.97, 13.14, 6.05], [7.45, 1.82, 6.68], [7.45, 8.49, 6.68], [5.97, 3.8, 7.43], [5.97, 10.4, 7.53], [7.46, 5.82, 7.95], [7.42, 12.49, 8.02], [5.97, 1.18, 8.72], [5.96, 7.78, 8.79], [7.46, 3.1, 9.45], [7.42, 9.71, 9.69], [5.97, 5.19, 9.92], [5.97, 11.85, 10.08], [7.46, 0.55, 10.58], [7.45, 7.17, 10.78], [5.96, 2.49, 11.77], [7.43, 4.59, 11.79], [7.54, 11.37, 11.89], [5.97, 9.39, 12.1], [7.43, 7.54, 13.19], [7.48, 0.86, 13.19], [5.97, 5.46, 13.57], [5.97, 12.18, 13.59], [7.43, 10.11, 14.28], [7.46, 3.48, 14.28], [5.96, 1.55, 15.01], [5.97, 8.17, 15.04], [7.46, 6.13, 15.63], [7.42, 12.84, 15.68], [5.97, 10.84, 16.29], [5.97, 4.16, 16.28], [7.46, 8.87, 17.02], [7.45, 2.22, 17.09], [5.97, 6.83, 17.62], [5.97, 0.2, 17.66], [7.46, 11.52, 18.27], [7.45, 4.84, 18.27], [5.97, 9.54, 19.0], [5.97, 2.94, 19.12], [7.46, 7.51, 19.53], [7.46, 0.86, 19.61], [5.97, 12.17, 20.29], [5.97, 5.55, 20.37], [7.46, 10.26, 21.03], [1.46, 13.13, 12.13]]}, "run_times": ["search for forms and paths on the learned potential PET-MAD (205 atoms): 4,069 s on 16 vCPUs (Intel Xeon).", "r²SCAN relaxations of forms, paths and saddles in the DFT code, 11 runs (205 atoms): 11 to 171 s each on one H100.", "force constants on the learned potential PET-MAD, from which DFT's optimiser starts, 7 runs (205 atoms): 97 to 219 s each on 8 vCPUs (AMD EPYC, Intel Xeon).", "search for forms and paths on the learned potential PET-MAD, 19 runs (129 to 205 atoms): 3 to 2,615 s each on 8 vCPUs (AMD EPYC, Intel Xeon).", "r²SCAN single point, with a search for lower electronic states, in the DFT code, 15 runs (129 to 205 atoms): 56 to 138 s each on one H100.", "PBEsol stresses of the perfect crystal, for its lattice, in the DFT code (2 atoms): 5 s on 16 vCPUs (AMD EPYC).", "PBEsol single point, with a search for lower electronic states, in the DFT code, 6 runs (129 to 205 atoms): 24 to 35 s each on one H100.", "RPBE stresses of the perfect crystal, for its lattice, in the DFT code (2 atoms): 5 s on 16 vCPUs (AMD EPYC).", "RPBE single point, with a search for lower electronic states, in the DFT code, 6 runs (129 to 205 atoms): 24 to 38 s each on one H100.", "PBEsol single point, with a search for lower electronic states, in the DFT code, 2 runs (128 to 204 atoms): 121 to 481 s each on 16 vCPUs (AMD EPYC, Intel Xeon).", "RPBE single point, with a search for lower electronic states, in the DFT code, 2 runs (128 to 204 atoms): 146 to 1,062 s each on 16 vCPUs (AMD EPYC, Intel Xeon).", "r²SCAN relaxations of forms, paths and saddles in the DFT code, 24 runs (129 atoms): 36 to 2,987 s each on 8 vCPUs (AMD EPYC, AMD EPYC 9755, Intel Xeon, Intel Xeon 6975P-C).", "r²SCAN single point, with a search for lower electronic states, in the DFT code (128 atoms): 607 s on 16 vCPUs (Intel Xeon)."]}